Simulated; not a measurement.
{"material": "amorphous SiO₂/largely crystalline HfO₂ with an oxide layer of Ga", "family": "dipole layers between amorphous silica and largely crystalline hafnia", "design": {"dopant": "Ga", "codopant": null, "share": 50}, "added_cations_1e14_per_cm2": {"Ga": 7.26}, "method": "Learned potentials made this structure. NEP89 quenched the two films, and PET-MAD relaxed them, and then, with every mass set to 25 u, melted the middle of the stack at 5000 K, held it at 3200 K for 4.5 ps, cooled it to 1400 K in 9 ps and then to 100 K, and relaxed it. r²SCAN at 500 eV (PAW, Γ point, dipole correction) then relaxed it for up to 12 steps, towards 0.12 eV/Å. Atoms tagged 0 stayed where the potentials put them, and those tagged 2 moved as one body. The undoped stacks' and crystalline oxides' values were calculated beforehand in the DFT code, with the same PAW files. A threshold shift is the vacuum step of a blank, which is the same stack with a layer of HfO₂, less this stack's.", "check_against_measurements": "This method missed its check: for six elements, differences between mean shifts were 0.32 V off, where 0.25 was allowed and predicting no change gives 0.44. That supports a large change's direction, and not its size. The other quantities are unchecked. No measured shift was compared for Ga.", "limits": "There is no silicon channel, gate metal or fixed charge, and the layer was put at the interface by hand. The potentials have no explicit long-range electrostatics. PET-MAD's energies favour large dipoles more than r²SCAN's do, so it probably exaggerates differences between layers. The slab's free faces can set its gap. The melt's height is fixed by an assumed volume for each oxide, which the added thickness mostly repeats.", "note": "This is one small glass. Its step scatters from glass to glass by 0.6 to 1.2 V, depending on the layer, so only the mean of many is a prediction. A state's shares are as the DFT code divides it among the atoms, and another division would give other shares.", "zero_of_the_shifts": "The blank only adds HfO₂ to HfO₂, which should shift nothing, yet its vacuum step lies 0.26 ± 0.05 V from that of the stack with no layer, for an unknown cause. So the zero of these shifts is unsure by about that much, and those from the blank were mostly more negative than the measured ones.", "threshold_shift_of_all_cells_V": {"mean": 0.137, "standard_error": 0.067, "cells": 128, "mean_from_the_stack_with_no_layer": 0.402}, "r2SCAN": {"vacuum_step_hafnia_less_silica_eV": -1.78, "slab_gap_eV": 3.774, "highest_filled_state_shares": {"Si": 0.01, "O": 0.95, "Hf": 0.02, "Ga": 0.02}, "lowest_empty_state_shares": {"Si": 0.04, "O": 0.56, "Hf": 0.06, "Ga": 0.34}, "threshold_shift_V": 0.086, "largest_force_left_eV_per_angstrom": 0.093, "dopants": {"Ga": {"effective_coordination_number": 4.11, "oxygen_bond_angstrom": 1.888, "share_of_its_oxygens_on_Si": 0.44, "share_of_its_oxygens_on_Hf": 0.63}}, "Si_O_Si_bridges": 40, "oxygens_on_one_Si": 17, "O_O_bonds": 0}, "structure_from_the_learned_potentials": {"cell_angstrom": [10.5, 10.5, 29.0], "elements": "Si O O O O O Si O O O O O Si Si O Si O O O Si O O O Si O Si Si Si O O Si Si O Si Si Si O O O Si Si O Si O O Si O O O O O Si O Si O O O O Si O Si O Si O O O O O O O O O O O O O O O Hf Hf O O O O O Hf Hf Hf Hf O O O O O O O Hf O Hf Hf O Hf O Hf Hf O O O O O Hf O O O O O O Hf O O O Hf O O Hf Hf O Hf O O Hf O Hf Hf O Hf O O O O O O Hf Hf O O O O O O Ga Ga O Ga O O Ga O Ga O Ga Ga O Ga", "tags": "11011111001111111000010010000111011000100000100000101010101000101110011111122212122121211121221121222221222111211212211212111112221221221112221111111111111111111111", "positions_angstrom": [[10.344, 2.278, 11.895], [10.341, 4.601, 15.063], [5.498, 1.942, 7.983], [10.38, 7.413, 13.849], [5.158, 10.304, 14.443], [3.564, 7.554, 10.367], [2.428, 6.66, 9.628], [2.47, 1.479, 15.228], [8.62, 5.064, 6.883], [3.021, 6.167, 8.189], [3.922, 1.068, 12.56], [6.463, 0.677, 12.227], [5.064, 7.986, 10.785], [5.101, 10.486, 12.767], [1.981, 5.554, 13.042], [7.599, 1.39, 13.146], [8.014, 5.914, 9.563], [2.45, 4.68, 5.98], [6.457, 4.384, 8.212], [3.416, 8.642, 6.444], [3.221, 0.674, 7.623], [7.586, 5.0, 12.154], [1.993, 8.897, 7.24], [6.089, 3.212, 7.16], [1.037, 3.621, 17.133], [8.752, 9.887, 7.505], [2.376, 6.126, 6.674], [6.188, 8.374, 7.995], [5.011, 3.895, 6.157], [3.786, 1.588, 10.079], [1.709, 4.548, 11.833], [3.939, 2.337, 11.514], [9.232, 0.253, 6.206], [7.478, 6.218, 11.082], [9.897, 4.332, 16.622], [0.744, 7.982, 7.766], [3.233, 3.182, 7.975], [9.786, 8.64, 7.677], [1.111, 7.572, 9.301], [7.53, 5.58, 7.999], [8.826, 3.444, 6.784], [0.48, 1.343, 7.823], [0.002, 1.269, 6.263], [3.533, 9.895, 5.414], [1.97, 5.367, 10.461], [3.462, 3.5, 6.376], [7.404, 2.807, 6.313], [4.726, 8.61, 7.377], [8.807, 0.345, 8.824], [3.287, 2.171, 5.469], [5.878, 6.634, 11.162], [3.953, 1.818, 8.524], [0.826, 1.445, 12.914], [2.821, 0.724, 6.016], [0.229, 3.857, 11.907], [9.991, 2.781, 5.856], [5.257, 3.235, 11.52], [9.069, 2.975, 8.326], [0.572, 8.453, 14.956], [6.768, 6.92, 7.577], [9.789, 1.638, 8.883], [0.836, 6.633, 6.836], [1.114, 0.884, 14.416], [7.237, 9.408, 7.331], [4.946, 9.059, 12.021], [10.439, 1.777, 10.353], [8.803, 2.031, 12.31], [3.229, 7.18, 5.763], [1.272, 0.677, 5.502], [8.314, 7.426, 11.805], [6.892, 2.689, 13.91], [5.962, 8.628, 9.582], [6.201, 7.462, 17.791], [9.056, 5.199, 19.968], [8.945, 1.868, 20.003], [10.121, 5.291, 23.537], [2.064, 5.297, 23.576], [7.632, 3.549, 21.768], [4.718, 10.461, 19.387], [0.916, 0.042, 23.157], [2.652, 4.958, 15.661], [10.158, 3.541, 21.58], [2.065, 8.791, 23.576], [10.366, 5.647, 17.534], [4.865, 5.303, 23.518], [10.457, 0.217, 19.457], [3.496, 8.796, 22.042], [0.005, 3.516, 19.518], [4.368, 6.038, 15.616], [6.46, 0.531, 18.758], [4.867, 1.802, 23.52], [3.546, 8.737, 19.734], [10.158, 7.043, 21.58], [4.907, 7.048, 21.56], [3.902, 1.736, 19.872], [7.553, 1.902, 16.372], [8.749, 5.299, 22.064], [3.372, 3.922, 17.909], [8.748, 1.799, 22.064], [0.916, 7.044, 23.159], [7.634, 7.051, 21.769], [6.157, 0.051, 23.152], [4.866, 8.8, 23.516], [4.886, 7.21, 19.297], [0.917, 3.543, 23.159], [2.378, 0.043, 21.759], [4.906, 3.546, 21.564], [7.109, 9.59, 16.494], [5.36, 4.711, 14.342], [4.143, 5.418, 19.9], [6.158, 3.55, 23.151], [1.343, 4.952, 19.685], [5.783, 5.273, 16.732], [7.306, 5.301, 23.581], [6.318, 3.382, 18.447], [2.38, 3.546, 21.762], [10.121, 8.799, 23.536], [8.841, 0.228, 15.918], [4.696, 7.778, 14.927], [2.068, 1.792, 23.576], [8.954, 0.21, 18.018], [6.158, 7.051, 23.149], [8.067, 0.181, 14.091], [1.295, 7.339, 18.742], [1.932, 5.516, 17.907], [6.387, 3.482, 15.829], [1.253, 9.94, 18.273], [3.497, 1.796, 22.044], [7.308, 1.802, 23.586], [7.63, 0.052, 21.77], [4.615, 3.548, 19.371], [7.306, 8.802, 23.582], [3.496, 5.298, 22.044], [7.52, 9.037, 18.453], [2.377, 7.046, 21.757], [8.748, 8.802, 22.063], [9.112, 8.809, 19.886], [6.068, 8.822, 19.837], [3.958, 10.099, 17.395], [4.905, 0.049, 21.563], [10.126, 1.793, 23.533], [10.156, 0.039, 21.577], [9.937, 6.868, 19.314], [7.763, 2.034, 18.389], [3.545, 6.988, 17.612], [9.884, 9.031, 15.849], [7.449, 7.3, 14.946], [4.624, 2.397, 16.127], [1.015, 1.848, 19.635], [8.592, 7.365, 17.881], [8.613, 7.215, 13.545], [1.146, 5.769, 14.611], [1.594, 7.364, 15.619], [2.464, 8.639, 18.045], [1.37, 9.76, 14.344], [9.331, 3.245, 17.817], [6.16, 4.101, 12.786], [10.399, 1.316, 15.363], [2.686, 3.125, 16.308], [8.179, 4.709, 16.265], [6.16, 8.749, 15.221], [4.113, 0.625, 15.837], [2.687, 3.261, 11.859], [7.456, 6.371, 16.751]]}, "structure_after_r2SCAN": {"cell_angstrom": [10.5, 10.5, 29.0], "elements": "Si O O O O O Si O O O O O Si Si O Si O O O Si O O O Si O Si Si Si O O Si Si O Si Si Si O O O Si Si O Si O O Si O O O O O Si O Si O O O O Si O Si O Si O O O O O O O O O O O O O O O Hf Hf O O O O O Hf Hf Hf Hf O O O O O O O Hf O Hf Hf O Hf O Hf Hf O O O O O Hf O O O O O O Hf O O O Hf O O Hf Hf O Hf O O Hf O Hf Hf O Hf O O O O O O Hf Hf O O O O O O Ga Ga O Ga O O Ga O Ga O Ga Ga O Ga", "tags": "11011111001111111000010010000111011000100000100000101010101000101110011111122212122121211121221121222221222111211212211212111112221221221112221111111111111111111111", "positions_angstrom": [[10.456, 2.187, 11.856], [10.432, 4.227, 14.909], [5.498, 1.942, 7.983], [10.372, 6.983, 13.761], [5.289, 10.073, 14.332], [3.56, 7.489, 10.366], [2.409, 6.627, 9.623], [2.52, 1.108, 15.097], [8.62, 5.064, 6.883], [3.021, 6.167, 8.189], [4.085, 1.021, 12.546], [6.559, 0.533, 12.072], [5.069, 7.892, 10.748], [5.213, 10.371, 12.687], [2.154, 5.438, 13.029], [7.714, 1.218, 12.988], [8.055, 5.872, 9.55], [2.45, 4.68, 5.98], [6.457, 4.384, 8.212], [3.416, 8.642, 6.444], [3.221, 0.674, 7.623], [7.716, 5.11, 12.249], [1.993, 8.897, 7.24], [6.089, 3.212, 7.16], [1.085, 3.252, 17.013], [8.752, 9.887, 7.505], [2.376, 6.126, 6.674], [6.188, 8.374, 7.995], [5.011, 3.895, 6.157], [3.855, 1.526, 10.07], [1.84, 4.466, 11.804], [4.099, 2.277, 11.485], [9.232, 0.253, 6.206], [7.508, 6.253, 11.031], [9.949, 3.989, 16.458], [0.744, 7.982, 7.766], [3.233, 3.182, 7.975], [9.786, 8.64, 7.677], [1.104, 7.553, 9.302], [7.53, 5.58, 7.999], [8.826, 3.444, 6.784], [0.48, 1.343, 7.823], [0.002, 1.269, 6.263], [3.533, 9.895, 5.414], [1.966, 5.316, 10.439], [3.462, 3.5, 6.376], [7.404, 2.807, 6.313], [4.726, 8.61, 7.377], [8.807, 0.345, 8.824], [3.287, 2.171, 5.469], [5.888, 6.527, 11.094], [3.953, 1.818, 8.524], [0.914, 1.273, 12.814], [2.821, 0.724, 6.016], [0.371, 3.756, 11.939], [9.991, 2.781, 5.856], [5.438, 3.155, 11.437], [9.069, 2.975, 8.326], [0.573, 8.133, 14.766], [6.768, 6.92, 7.577], [9.789, 1.638, 8.883], [0.836, 6.633, 6.836], [1.153, 0.579, 14.271], [7.237, 9.408, 7.331], [4.968, 8.949, 11.976], [10.535, 1.766, 10.298], [8.894, 1.965, 12.202], [3.229, 7.18, 5.763], [1.272, 0.677, 5.502], [8.297, 7.47, 11.75], [7.006, 2.488, 13.798], [5.975, 8.578, 9.583], [6.222, 7.217, 17.517], [9.14, 4.794, 19.771], [9.051, 1.472, 19.803], [10.249, 4.881, 23.335], [2.192, 4.887, 23.374], [7.76, 3.139, 21.566], [4.81, 10.067, 19.189], [1.044, -0.368, 22.955], [2.697, 4.637, 15.577], [10.287, 3.131, 21.377], [2.194, 8.381, 23.374], [10.464, 5.315, 17.337], [4.994, 4.893, 23.316], [10.543, -0.196, 19.244], [3.625, 8.386, 21.84], [0.108, 3.095, 19.306], [4.403, 5.749, 15.465], [6.556, 0.15, 18.596], [4.996, 1.392, 23.318], [3.649, 8.333, 19.527], [10.286, 6.633, 21.378], [5.035, 6.638, 21.357], [4.02, 1.339, 19.683], [7.607, 1.562, 16.199], [8.877, 4.889, 21.862], [3.41, 3.497, 17.781], [8.877, 1.389, 21.862], [1.045, 6.634, 22.956], [7.762, 6.641, 21.566], [6.285, -0.359, 22.949], [4.994, 8.39, 23.314], [4.994, 6.826, 19.081], [1.046, 3.133, 22.956], [2.506, -0.367, 21.556], [5.034, 3.136, 21.361], [7.185, 9.286, 16.294], [5.441, 4.455, 14.248], [4.241, 5.032, 19.69], [6.287, 3.14, 22.949], [1.399, 4.568, 19.534], [5.791, 4.958, 16.645], [7.434, 4.891, 23.379], [6.375, 2.986, 18.185], [2.509, 3.136, 21.559], [10.25, 8.389, 23.334], [8.887, -0.086, 15.704], [4.694, 7.503, 14.773], [2.196, 1.382, 23.374], [9.038, -0.151, 17.816], [6.287, 6.641, 22.946], [8.214, -0.023, 13.854], [1.384, 6.958, 18.596], [2.022, 5.135, 17.775], [6.436, 3.172, 15.748], [1.326, 9.54, 18.041], [3.626, 1.386, 21.842], [7.437, 1.392, 23.384], [7.759, -0.358, 21.568], [4.709, 3.155, 19.177], [7.434, 8.392, 23.38], [3.625, 4.888, 21.842], [7.606, 8.681, 18.253], [2.506, 6.636, 21.555], [8.877, 8.392, 21.86], [9.224, 8.43, 19.681], [6.179, 8.42, 19.653], [4.046, 9.755, 17.218], [5.033, -0.361, 21.361], [10.254, 1.383, 23.33], [10.285, -0.371, 21.375], [10.013, 6.468, 19.127], [7.845, 1.648, 18.203], [3.615, 6.618, 17.425], [9.883, 8.697, 15.658], [7.449, 6.95, 14.81], [4.659, 2.094, 15.949], [1.108, 1.428, 19.426], [8.614, 6.961, 17.733], [8.594, 6.752, 13.39], [1.173, 5.493, 14.534], [1.64, 7.127, 15.486], [2.528, 8.237, 17.832], [1.314, 9.45, 14.091], [9.367, 2.907, 17.637], [6.354, 3.962, 12.737], [10.47, 1.016, 15.252], [2.723, 2.769, 16.162], [8.238, 4.389, 16.092], [6.184, 8.411, 15.093], [4.188, 0.315, 15.696], [2.853, 3.214, 11.808], [7.48, 6.042, 16.554]]}, "run_times": ["melt and quench of 2 cells with the learned potential PET-MAD, 64 runs (164 atoms): 2,658 to 6,344 s each on 4 vCPUs (AMD EPYC, Intel Xeon).", "r²SCAN relaxation, 128 runs (164 atoms): 89 to 1,094 s each on 16 vCPUs (AMD EPYC, Intel Xeon).", "HSE06 single point, 4 runs (164 atoms): 358 to 728 s each on 16 vCPUs (AMD EPYC, Intel Xeon)."]}